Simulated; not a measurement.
{"subject": "Diffusion of Te along the coincidence interface of Rh(111) with β-Si3N4(0001)", "series": ["Solutes and the host's own atoms diffusing along the coincidence interface of Rh(111) with β-Si3N4(0001), in which the moving element changes", "Diffusion of Te along interfaces of Rh (fcc), in which the liner or cap changes"], "method": "Plane-wave PAW r²SCAN, at a cutoff of 510 eV, with no spin–orbit coupling, zero-point energy, tunnelling or entropy. The periodic cell has 293 sites and one defect, 13.4 Å from its images. Its size is fixed, as are the atoms at its second interface, 10.7 Å away through the Rh and 12.0 Å on the other side. The perfect crystal's cell has 108 sites, and meshes that are about as dense. A learned potential proposed the defect's forms and the hops between them, some of several atoms at once, from 4.4 Å into the Rh, where heights are negative, to 1.0 Å beyond the interface. The guest wasn't tried on the sites of the Si3N4 or inside that, where it may lie lower. An optimiser of ours then relaxed on r²SCAN's forces the forms that might be lowest, and the forms and saddles of the lowest routes, aiming at 0.03 eV/Å, on 2 k-points and with a Gaussian smearing of 0.25 eV. Those runs had no spin. It passed by those of the host's hops that the potential, corrected by the case's DFT results, put about 0.3 eV or more under their route's top. Hops in which atoms pass from site to site in a ring round the cell were left out. Each relaxed hop was traced from end to end, in steps that move no atom by more than about 1 Å, so a short one may have no points but its ends and its top. No frequencies were calculated. Each energy is a single point on 19 k-points, with a search for lower electronic states, extrapolated from a smearing of 0.15 eV. There the program solves a few k-points and interpolates to the rest, and the search's trials take a coarser mesh. The other methods are such single points on r²SCAN's deciding structures, on 19 k-points, scaled to their own volume of Rh: PBEsol (480 eV, lengths × 0.9943) and RPBE (480 eV, lengths × 1.0142). Lengths, charges and moments are r²SCAN's. A route is a chain of hops that carries Te on without end, at least partly along the named direction, and its migration barrier is its highest point over that defect's lowest form. A guest and its vacancy or extra atom travel together, within about half the cell's width, so routes on which they part are left out. Each activation energy counts from the lowest state in its own cell, so where the interface binds the mover it can have a higher one than the crystal and still carry more. An activation energy adds the cost of forming that defect from the lowest state of Te in the same cell, with the host's atoms taken from or given to the perfect crystal.", "known_errors": "In random cases without a gap, a second search, twice as hard and on another potential, changed the easiest direction's value by 0.03 eV on average (2% of the mean value), and by over 0.1 eV in 4 of 32, and the other direction's by 0.02 eV on average (1% of the mean value), and by over 0.1 eV in 3 of 32. In tests, mostly of metals' grain boundaries, a new search in a cell of about twice the area changed the easiest direction's value by 0.15 eV on average (8% of the mean value), and by over 0.1 eV in 7 of 12, and the other direction's by 0.13 eV on average (6% of the mean value), and by over 0.1 eV in 3 of 11. One ordered boundary or interface at 0 K isn't a real one, which is more disordered and has many routes.", "lab_check": "This sort missed its lab check, of activation energies along wires' interfaces. Differences between liners or caps were off by 0.39 eV, or 128% of their measured size. Real liners and caps are often amorphous, and ours are crystals.", "clean_interface": {"method": "r²SCAN", "surface_cells_of_wire_and_partner": [25, 3], "angle_between_their_shortest_lattice_vectors_deg": 30.0, "wire_strain_percent": 0, "partner_principal_strains_percent": [2.0, 2.0], "wire_thickness_A": 10.7, "partner_thickness_A": 12.0, "wire_atoms_in_a_full_layer": 25, "wire_atoms_added_at_the_interface": 0, "wires_outer_layers": [{"atoms": 25, "spacing_from_the_partners_first_layer_A": 1.95}], "pairs_across_the_interface": {"Rh-N": {"shortest_A": 2.08, "within_2.56_A": {"pairs_per_nm2": 11.5, "mean_A": 2.2}}, "Rh-Si": {"shortest_A": 2.26, "within_3.04_A": {"pairs_per_nm2": 19.2, "mean_A": 2.67}}}, "work_of_separation_J_m2": 2.5, "work_of_parting_one_layer_within_the_wire_J_m2": 3.88, "found_by": "learned potentials' searches over translations and the number of the wire's atoms, with the lowest forms relaxed in r²SCAN. The orientation and termination were chosen, and the interface was kept sharp."}, "in_the_perfect_crystal": [{"defect": "Te on a site", "searched": {"PET-MAD": {"starts": 5, "forms": 1}, "r²SCAN": {"forms": 1}}, "forms": [{"form": "A", "Te": {"neighbours_A": {"Rh": [2.73, 2.73, 2.73, 2.73, 2.73, 2.73, 2.73, 2.73, 2.73, 2.73, 2.73, 2.73]}, "next_atom_beyond_those_A": 3.8, "Voronoi_volume_A3": 14.4, "from_the_nearest_Rh_site_A": 0.0, "Bader_charge_e": 0.44}, "over_the_lowest_form_eV": {"r²SCAN": 0.0}}], "lowest_form_over_the_lowest_state_of_Te_here_eV": {"r²SCAN": 0.0, "PBEsol": 0.0, "RPBE": 0.0}}, {"defect": "Te in place of Rh, with one Rh vacancy", "searched": {"PET-MAD": {"starts": 20, "forms": 4, "paths": 9}, "r²SCAN": {"forms": 1, "paths": 2, "further_tops_looked_at": 1}}, "forms": [{"form": "A", "Te": {"neighbours_A": {"Rh": [2.65, 2.65, 2.65, 2.65, 2.74, 2.74, 2.8, 2.8, 2.8, 2.8, 2.85]}, "next_atom_beyond_those_A": 3.68, "Voronoi_volume_A3": 15.7, "from_the_nearest_Rh_site_A": 0.16, "Bader_charge_e": 0.42}, "emptiest_Rh_site_before_it_was_emptied": {"neighbours_A": {"Rh": [2.69, 2.69, 2.69, 2.69, 2.69, 2.69, 2.69, 2.69, 2.69, 2.69, 2.69, 2.69]}, "next_atom_beyond_those_A": 3.8, "Voronoi_volume_A3": 13.7}, "nearest_atom_to_that_site_now_A": 2.53, "Te_to_that_A": 2.53, "over_the_lowest_form_eV": {"r²SCAN": 0.0}}], "lowest_form_over_the_lowest_state_of_Te_here_eV": {"r²SCAN": 1.23, "PBEsol": 1.46, "RPBE": 1.16}, "main_hops": [{"hop": 1, "between_forms": ["A", "A"], "atoms_that_move_A": [["Te", 2.38]], "Te_at_the_top": {"neighbours_A": {"Rh": [2.47, 2.47, 2.47, 2.47]}, "next_atom_beyond_those_A": 2.99, "Voronoi_volume_A3": 17.7, "Bader_charge_e": 0.52}, "top_over_its_two_ends_eV": {"r²SCAN": [0.86, 0.86]}, "top_over_the_lowest_form_eV": {"r²SCAN": 0.86}}, {"hop": 2, "between_forms": ["A", "A"], "atoms_that_move_A": [["Rh", 2.7]], "Rh_at_the_top": {"neighbours_A": {"Te": [2.47], "Rh": [2.49, 2.49, 2.5, 2.93, 2.93, 2.94, 2.94]}, "next_atom_beyond_those_A": 3.52, "Voronoi_volume_A3": 17.6, "Bader_charge_e": -0.02}, "top_over_its_two_ends_eV": {"r²SCAN": [1.9, 1.9]}, "top_over_the_lowest_form_eV": {"r²SCAN": 1.9}}], "lowest_route_in_any_direction": {"hops_in_a_repeat": 4, "repeat_A": 2.69, "highest_hop": 2, "migration_barrier_eV": {"r²SCAN": 1.9, "PBEsol": 2.05, "RPBE": 1.75}}}, {"defect": "Te as an interstitial, or on a site beside an interstitial Rh atom", "not_calculated": "The learned potential put this defect's forms, and any routes that it found, over 1 eV above another's."}], "at_the_interface": [{"defect": "Te on a site", "searched": {"PET-MAD": {"starts": 34, "forms": 19}, "r²SCAN": {"forms": 1}}, "forms": [{"form": "A", "Te": {"height_A": -1.14, "neighbours_A": {"Rh": [2.54, 2.54, 2.54, 2.64, 2.64, 2.64, 2.87, 2.87, 2.88]}, "next_atom_beyond_those_A": 3.28, "Voronoi_volume_A3": 15.6, "from_the_nearest_Rh_site_A": 0.08, "Bader_charge_e": 0.49}, "over_the_lowest_form_eV": {"r²SCAN": 0.0}}], "lowest_form_over_the_lowest_state_of_Te_here_eV": {"r²SCAN": 0.0, "PBEsol": 0.0, "RPBE": 0.0}}, {"defect": "Te in place of Rh, with one Rh vacancy", "searched": {"PET-MAD": {"starts": 292, "forms": 271, "paths": 347}, "r²SCAN": {"forms": 20, "paths": 14, "further_tops_looked_at": 7}}, "forms": [{"form": "A", "Te": {"height_A": -1.07, "neighbours_A": {"Rh": [2.55, 2.6, 2.62, 2.63, 2.65, 2.69, 2.81]}, "next_atom_beyond_those_A": 3.11, "Voronoi_volume_A3": 17.3, "from_the_nearest_Rh_site_A": 0.31, "Bader_charge_e": 0.45}, "emptiest_Rh_site_before_it_was_emptied": {"height_A": -0.85, "neighbours_A": {"N": [2.32, 2.78], "Si": [2.41, 2.8], "Rh": [2.55, 2.63, 2.66, 2.68, 2.71, 2.77, 2.85, 2.88, 2.94]}, "next_atom_beyond_those_A": 3.52, "Voronoi_volume_A3": 13.5}, "nearest_atom_to_that_site_now_A": 2.24, "Te_to_that_A": 2.24, "over_the_lowest_form_eV": {"r²SCAN": 0.0}}, {"form": "B", "Te": {"height_A": -1.11, "neighbours_A": {"Rh": [2.49, 2.5, 2.59, 2.61, 2.67, 2.69, 2.9, 2.91]}, "next_atom_beyond_those_A": 3.23, "Voronoi_volume_A3": 16.6, "from_the_nearest_Rh_site_A": 0.12, "Bader_charge_e": 0.49}, "emptiest_Rh_site_before_it_was_emptied": {"height_A": -0.85, "neighbours_A": {"N": [2.11]}, "next_atom_beyond_those_A": 2.63, "Voronoi_volume_A3": 14.3}, "nearest_atom_to_that_site_now_A": 2.28, "Te_to_that_A": 2.64, "over_the_lowest_form_eV": {"r²SCAN": 0.9}}, {"form": "C", "Te": {"height_A": -1.06, "neighbours_A": {"N": [2.47], "Rh": [2.55, 2.61, 2.66, 2.66, 2.7, 2.7, 2.81, 2.83]}, "next_atom_beyond_those_A": 3.23, "Voronoi_volume_A3": 15.9, "from_the_nearest_Rh_site_A": 0.22, "Bader_charge_e": 0.54}, "emptiest_Rh_site_before_it_was_emptied": {"height_A": -1.06, "neighbours_A": {"Rh": [2.55, 2.55, 2.55, 2.64, 2.64, 2.64, 2.74, 2.74, 2.74]}, "next_atom_beyond_those_A": 3.2, "Voronoi_volume_A3": 15.1}, "nearest_atom_to_that_site_now_A": 2.45, "Te_to_that_A": 2.69, "over_the_lowest_form_eV": {"r²SCAN": 1.15}}, {"form": "D", "Te": {"height_A": -1.14, "neighbours_A": {"Rh": [2.58, 2.59, 2.59, 2.7, 2.71, 2.74, 2.89, 3.06], "N": [2.99], "Si": [3.04]}, "next_atom_beyond_those_A": 3.39, "Voronoi_volume_A3": 18.5, "from_the_nearest_Rh_site_A": 0.38, "Bader_charge_e": 0.39}, "emptiest_Rh_site_before_it_was_emptied": {"height_A": -0.85, "neighbours_A": {"N": [2.11]}, "next_atom_beyond_those_A": 2.63, "Voronoi_volume_A3": 14.3}, "nearest_atom_to_that_site_now_A": 2.26, "Te_to_that_A": 2.43, "over_the_lowest_form_eV": {"r²SCAN": 1.45}}, {"form": "E", "Te": {"height_A": -1.17, "neighbours_A": {"Rh": [2.56, 2.62, 2.63, 2.65, 2.66, 2.71, 2.94, 2.96], "N": [2.98], "Si": [3.05]}, "next_atom_beyond_those_A": 3.42, "Voronoi_volume_A3": 17.7, "from_the_nearest_Rh_site_A": 0.34, "Bader_charge_e": 0.39}, "emptiest_Rh_site_before_it_was_emptied": {"height_A": -1.17, "neighbours_A": {"Si": [2.26], "Rh": [2.57, 2.58, 2.63, 2.64, 2.65, 2.67, 2.67, 2.68, 2.88]}, "next_atom_beyond_those_A": 3.03, "Voronoi_volume_A3": 13.5}, "nearest_atom_to_that_site_now_A": 2.06, "Te_to_that_A": 2.53, "over_the_lowest_form_eV": {"r²SCAN": 1.82}}], "lowest_form_over_the_lowest_state_of_Te_here_eV": {"r²SCAN": 0.23, "PBEsol": 0.35, "RPBE": 0.24}, "main_hops": [{"hop": 1, "between_forms": ["B", "C"], "atoms_that_move_A": [["Te", 2.58]], "Te_at_the_top": {"height_A": -1.2, "neighbours_A": {"Rh": [2.36, 2.42, 2.42, 2.74, 2.81], "N": [2.74]}, "next_atom_beyond_those_A": 3.43, "Voronoi_volume_A3": 18.9, "Bader_charge_e": 0.57}, "top_over_its_two_ends_eV": {"r²SCAN": [1.56, 1.31]}, "top_over_the_lowest_form_eV": {"r²SCAN": 2.46}}, {"hop": 2, "between_forms": ["one that isn't listed", "one that isn't listed"], "atoms_that_move_A": [["Rh", 2.76]], "Rh_at_the_top": {"height_A": -0.6, "neighbours_A": {"N": [2.15], "Rh": [2.5], "Te": [2.52], "Si": [2.57]}, "next_atom_beyond_those_A": 2.84, "Voronoi_volume_A3": 17.6, "Bader_charge_e": -0.02}, "top_over_the_lowest_form_eV": {"r²SCAN": 2.54}}, {"hop": 3, "between_forms": ["one that isn't listed", "one that isn't listed"], "atoms_that_move_A": [["Rh", 2.59]], "Rh_at_the_top": {"height_A": -1.01, "neighbours_A": {"Si": [2.24], "N": [2.31], "Rh": [2.44, 2.49, 2.68, 2.73]}, "next_atom_beyond_those_A": 3.01, "Voronoi_volume_A3": 16.0, "Bader_charge_e": -0.32}, "top_over_the_lowest_form_eV": {"r²SCAN": 2.55}}, {"hop": 4, "between_forms": ["E", "D"], "atoms_that_move_A": [["Rh", 2.72]], "Rh_at_the_top": {"height_A": -0.81, "neighbours_A": {"N": [2.08], "Si": [2.35], "Te": [2.46], "Rh": [2.54, 2.64]}, "next_atom_beyond_those_A": 3.02, "Voronoi_volume_A3": 17.8, "Bader_charge_e": -0.11}, "top_over_its_two_ends_eV": {"r²SCAN": [0.79, 1.16]}, "top_over_the_lowest_form_eV": {"r²SCAN": 2.61}}, {"hop": 5, "between_forms": ["one that isn't listed", "one that isn't listed"], "atoms_that_move_A": [["Rh", 2.84]], "Rh_at_the_top": {"height_A": -0.98, "neighbours_A": {"N": [2.14], "Si": [2.41], "Rh": [2.45, 2.54], "Te": [2.52]}, "next_atom_beyond_those_A": 2.83, "Voronoi_volume_A3": 15.9, "Bader_charge_e": 0.08}, "top_over_the_lowest_form_eV": {"r²SCAN": 2.62}}], "lowest_route_along_[-101]": {"hops_in_a_repeat": 32, "repeat_A": {"[-101]": 13.44, "[1-21]": 0.0}, "highest_hop": 5, "migration_barrier_eV": {"r²SCAN": 2.62, "PBEsol": 2.77, "RPBE": 2.38}}, "lowest_route_along_[1-21]": {"hops_in_a_repeat": 32, "repeat_A": {"[-101]": 6.72, "[1-21]": 11.63}, "highest_hop": 5, "migration_barrier_eV": {"r²SCAN": 2.62, "PBEsol": 2.77, "RPBE": 2.38}}}, {"defect": "Te as an interstitial, or on a site beside an interstitial Rh atom", "searched": {"PET-MAD": {"starts": 272, "forms": 100, "paths": 321}, "r²SCAN": {"forms": 22, "paths": 11, "further_tops_looked_at": 12}}, "forms": [{"form": "A", "Te": {"height_A": -1.15, "neighbours_A": {"Rh": [2.55, 2.56, 2.56, 2.62, 2.62, 2.66, 2.8, 2.87, 2.91], "N": [3.19]}, "next_atom_beyond_those_A": 3.26, "Voronoi_volume_A3": 15.6, "from_the_nearest_Rh_site_A": 0.1, "Bader_charge_e": 0.48}, "Rh_atom_farthest_off_a_site": {"height_A": 1.0, "neighbours_A": {"N": [2.01, 2.17, 2.18]}, "next_atom_beyond_those_A": 2.44, "Voronoi_volume_A3": 13.9, "from_the_nearest_Rh_site_A": 2.41}, "Te_to_that_A": 4.93, "host_atoms_well_off_their_sites": 2, "over_the_lowest_form_eV": {"r²SCAN": 0.0}}, {"form": "B", "Te": {"height_A": -0.88, "neighbours_A": {"N": [2.28], "Rh": [2.62, 2.65, 2.68, 2.73, 2.77, 2.84, 2.88, 2.89, 2.9]}, "next_atom_beyond_those_A": 3.2, "Voronoi_volume_A3": 15.5, "from_the_nearest_Rh_site_A": 0.07, "Bader_charge_e": 0.64}, "Rh_atom_farthest_off_a_site": {"height_A": 1.2, "neighbours_A": {"N": [2.08, 2.24, 2.25], "Si": [2.32, 2.68], "Rh": [2.5]}, "next_atom_beyond_those_A": 2.8, "Voronoi_volume_A3": 14.4, "from_the_nearest_Rh_site_A": 2.19}, "Te_to_that_A": 3.8, "host_atoms_well_off_their_sites": 1, "over_the_lowest_form_eV": {"r²SCAN": 1.35}}, {"form": "C", "Te": {"height_A": -1.39, "neighbours_A": {"Rh": [2.36, 2.48, 2.52, 2.58, 2.6, 2.65, 2.67, 2.89, 3.0, 3.11], "N": [2.95]}, "next_atom_beyond_those_A": 3.5, "Voronoi_volume_A3": 14.3, "from_the_nearest_Rh_site_A": 0.6, "Bader_charge_e": 0.59}, "Rh_atom_farthest_off_a_site": {"height_A": 0.62, "neighbours_A": {"N": [2.03, 2.22, 2.44, 2.58], "Te": [2.36], "Si": [2.41, 2.44, 2.59], "Rh": [2.58, 2.64]}, "next_atom_beyond_those_A": 3.17, "Voronoi_volume_A3": 11.9, "from_the_nearest_Rh_site_A": 1.81}, "Te_to_that_A": 2.36, "host_atoms_well_off_their_sites": 1, "over_the_lowest_form_eV": {"r²SCAN": 3.18}}], "lowest_form_over_the_lowest_state_of_Te_here_eV": {"r²SCAN": 0.58, "PBEsol": 0.54, "RPBE": 0.61}, "main_hops": [{"hop": 1, "between_forms": ["B", "C"], "atoms_that_move_A": [["Rh", 2.5], ["Te", 2.44], ["Rh", 1.79], ["Rh", 1.57]], "Te_at_the_top": {"height_A": -1.34, "neighbours_A": {"Rh": [2.37, 2.42, 2.47, 2.48, 2.51, 2.72, 2.76]}, "next_atom_beyond_those_A": 3.38, "Voronoi_volume_A3": 15.3, "Bader_charge_e": 0.62}, "top_over_its_two_ends_eV": {"r²SCAN": [2.88, 1.04]}, "top_over_the_lowest_form_eV": {"r²SCAN": 4.22}}], "lowest_route_along_[-101]": {"hops_in_a_repeat": 12, "repeat_A": {"[-101]": 6.72, "[1-21]": 11.64}, "highest_hop": 1, "migration_barrier_eV": {"r²SCAN": 4.22, "PBEsol": 4.52, "RPBE": 3.84}}, "lowest_route_along_[1-21]": {"hops_in_a_repeat": 12, "repeat_A": {"[-101]": 6.72, "[1-21]": 11.64}, "highest_hop": 1, "migration_barrier_eV": {"r²SCAN": 4.22, "PBEsol": 4.52, "RPBE": 3.84}}}], "result": {"in the perfect crystal": {"carried_in_r²SCAN_by": "Te in place of Rh, with one Rh vacancy", "activation_energy_eV": {"r²SCAN": 3.14, "PBEsol": 3.51, "RPBE": 2.91}}, "along [-101]": {"carried_in_r²SCAN_by": "Te in place of Rh, with one Rh vacancy", "activation_energy_eV": {"r²SCAN": 2.85, "PBEsol": 3.12, "RPBE": 2.61}}, "along [1-21]": {"carried_in_r²SCAN_by": "Te in place of Rh, with one Rh vacancy", "activation_energy_eV": {"r²SCAN": 2.85, "PBEsol": 3.12, "RPBE": 2.61}}, "segregation_energy_eV_negative_if_bound": {"r²SCAN": -1.22, "PBEsol": -1.2, "RPBE": -1.16}, "easiest_top_over_the_lowest_state_in_the_perfect_crystal_eV": {"r²SCAN": 1.63, "PBEsol": 1.91, "RPBE": 1.45}, "easiest_direction_less_the_perfect_crystal_eV": {"r²SCAN": -0.28, "PBEsol": -0.39, "RPBE": -0.3}, "agreement": "The methods agree on the sign. In r²SCAN, PBEsol and RPBE the activation energy is lower along the interface. They span 0.11 eV, or 28% of the largest.", "with_the_segregation_energy_counted": {"about": "That difference plus the segregation energy is the change in the activation energy of the flux of Te, while it's dilute and in equilibrium with the perfect crystal. A strongly bound one soon fills its sites, and then gains less.", "easiest_direction_less_the_perfect_crystal_eV": {"r²SCAN": -1.5, "PBEsol": -1.59, "RPBE": -1.46}, "agreement": "The methods agree on the sign. In r²SCAN, PBEsol and RPBE that flux has a lower activation energy along the interface. They span 0.13 eV, or 8% of the largest."}, "log10_rates": {"about": "The common logarithm of (kT/h) exp(−E/kT), per second, with that activation energy as E. The prefactor is assumed, and entropies and correlation are left out, so it may be off by a few powers of ten.", "at_100_C": {"easiest direction": {"r²SCAN": -25.6, "PBEsol": -29.2, "RPBE": -22.4, "spread": 6.8}, "perfect crystal": {"r²SCAN": -29.5, "PBEsol": -34.5, "RPBE": -26.4, "spread": 8.1}}, "at_400_C": {"easiest direction": {"r²SCAN": -8.2, "PBEsol": -10.2, "RPBE": -6.4, "spread": 3.8}, "perfect crystal": {"r²SCAN": -10.4, "PBEsol": -13.1, "RPBE": -8.6, "spread": 4.5}}}}, "structures": {"of": "Te in place of Rh, with one Rh vacancy, at the interface, relaxed in r²SCAN", "cell_A": [[13.4368, 0.0, 0.0], [-6.7184, 11.6366, 0.0], [0.0, 0.0, 22.7301]], "interface_at_z_A": 11.37, "symbols": "Si Si Si N N N N Si Si Si N N N N Si Si Si N N N N Si Si Si N N N N Si Si Si N N N N Si Si Si N N N N Rh Rh Rh Rh Rh Rh Rh Rh Rh Rh Rh Rh Rh Rh Rh Rh Rh Rh Rh Rh Rh Rh Rh Rh Rh Si Si Si N N N N Si Si Si N N N N Si Si Si N N N N Si Si Si N N N N Si Si Si N N N N Si Si Si N N N N Si Si Si N N N N Si Si Si N N N N Si Si Si N N N N Si Si Si N N N N Si Si Si N N N N Si Si Si N N N N Si Si Si N N N N Si Si Si N N N N Si Si Si N N N N Si Si Si N N N N Si Si Si N N N N Si Si Si N N N N Rh Rh Rh Rh Rh Rh Rh Rh Rh Rh Rh Rh Rh Rh Rh Rh Rh Rh Rh Rh Rh Rh Rh Rh Rh Rh Rh Rh Rh Rh Rh Rh Rh Rh Rh Rh Rh Rh Rh Rh Rh Rh Rh Rh Rh Rh Rh Rh Rh Rh Rh Rh Rh Rh Rh Rh Rh Rh Rh Rh Rh Rh Rh Rh Rh Rh Rh Rh Rh Rh Rh Rh Rh Rh Rh Rh Rh Rh Rh Rh Rh Rh Rh Rh Rh Rh Rh Rh Rh Rh Rh Rh Rh Rh Rh Rh Rh Rh Te", "lowest_form_A": [[5.54, 6.32, 21.01], [5.15, 9.35, 21.0], [2.75, 7.55, 20.96], [4.5, 7.74, 21.07], [11.21, 1.06, 20.9], [6.91, 1.42, 20.9], [2.03, 9.16, 20.9], [-1.2, 10.26, 21.0], [5.16, 1.6, 20.96], [-4.02, 11.43, 21.01], [-2.27, 11.63, 21.07], [4.49, 4.95, 20.89], [0.19, 5.29, 20.89], [2.04, 1.4, 20.89], [-1.2, 2.49, 20.96], [-1.53, 5.52, 21.01], [9.48, 3.67, 21.0], [-2.23, 3.91, 21.07], [-2.25, 8.87, 20.9], [6.88, 9.14, 20.9], [8.8, 5.27, 20.9], [7.87, 1.4, 22.33], [1.57, 10.0, 22.33], [10.71, 0.25, 22.33], [8.96, 0.0, 22.29], [2.17, 6.68, 22.28], [6.59, 6.1, 22.42], [4.6, 10.22, 22.42], [1.18, 5.32, 22.3], [1.52, 2.25, 22.3], [4.01, 4.08, 22.3], [2.24, 3.88, 22.2], [-4.73, 10.64, 22.42], [-0.17, 10.3, 22.42], [4.7, 2.54, 22.28], [7.78, 9.15, 22.37], [8.34, 6.04, 22.37], [-2.68, 8.09, 22.37], [-4.48, 7.76, 22.28], [9.01, 2.75, 22.42], [-0.16, 2.42, 22.28], [-1.86, 6.54, 22.42], [-5.71, 11.63, 1.37], [-0.47, 2.35, 1.54], [-1.8, 4.59, 1.66], [-3.11, 6.84, 1.65], [-4.36, 9.4, 1.65], [3.65, 0.03, 1.66], [2.27, 2.32, 1.72], [0.87, 4.64, 1.72], [-0.51, 6.89, 1.37], [-1.77, 9.26, 1.48], [-0.43, 11.61, 1.4], [4.92, 2.31, 1.54], [3.58, 4.69, 1.72], [2.26, 6.99, 1.54], [0.9, 9.22, 1.62], [8.96, 0.0, 1.68], [7.53, 2.38, 1.62], [6.22, 4.76, 1.37], [4.87, 7.02, 1.66], [3.6, 9.34, 1.4], [11.73, 0.05, 1.62], [10.27, 2.33, 1.4], [8.9, 4.66, 1.48], [7.47, 7.04, 1.65], [6.3, 9.36, 1.48], [5.6, 6.36, 12.33], [5.21, 9.51, 12.32], [2.81, 7.51, 12.37], [4.59, 7.84, 12.38], [11.23, 1.24, 12.4], [6.79, 1.43, 12.38], [2.14, 9.08, 12.38], [-1.21, 10.26, 12.31], [5.12, 1.78, 12.31], [-4.05, 11.5, 12.29], [-2.28, 11.74, 12.24], [4.48, 5.02, 12.32], [0.12, 5.3, 12.28], [1.88, 1.35, 12.36], [-1.22, 2.63, 12.4], [-1.6, 5.6, 12.32], [9.29, 3.75, 12.33], [11.06, 3.99, 12.39], [-2.22, 8.86, 12.31], [6.95, 9.34, 12.25], [8.66, 5.34, 12.31], [7.87, 1.42, 13.68], [1.55, 10.04, 13.66], [10.69, 0.27, 13.68], [8.95, 0.03, 13.61], [2.24, 6.68, 13.78], [6.51, 6.38, 13.8], [4.71, 10.32, 13.75], [1.17, 5.29, 13.69], [1.49, 2.29, 13.71], [3.93, 4.13, 13.72], [2.2, 3.9, 13.62], [-4.45, 10.62, 13.75], [-0.21, 10.24, 13.73], [4.63, 2.54, 13.79], [7.94, 9.25, 13.68], [8.23, 6.22, 13.73], [-2.76, 8.0, 13.71], [-4.5, 7.82, 13.66], [8.87, 2.87, 13.76], [-0.23, 2.58, 13.81], [-2.05, 6.41, 13.78], [5.49, 6.38, 15.21], [5.18, 9.41, 15.17], [2.7, 7.6, 15.18], [4.46, 7.8, 15.16], [11.18, 1.08, 15.18], [6.92, 1.45, 15.16], [1.98, 9.2, 15.15], [-1.21, 10.25, 15.17], [5.18, 1.64, 15.18], [-3.99, 11.49, 15.18], [4.48, 0.04, 15.14], [4.46, 4.96, 15.18], [0.2, 5.35, 15.16], [1.98, 1.44, 15.17], [-1.24, 2.5, 15.21], [-1.55, 5.52, 15.19], [9.41, 3.73, 15.18], [11.16, 3.92, 15.17], [-2.24, 8.83, 15.17], [6.94, 9.24, 15.14], [8.71, 5.34, 15.17], [7.9, 1.44, 16.6], [1.52, 10.05, 16.59], [10.69, 0.22, 16.6], [8.94, 0.02, 16.59], [2.21, 6.75, 16.62], [6.48, 6.35, 16.64], [4.7, 10.25, 16.63], [1.18, 5.32, 16.6], [1.51, 2.29, 16.61], [3.97, 4.09, 16.61], [2.22, 3.9, 16.59], [-4.49, 10.63, 16.62], [-0.23, 10.23, 16.62], [4.7, 2.49, 16.62], [7.91, 9.21, 16.59], [8.24, 6.18, 16.61], [-2.74, 7.98, 16.61], [-4.49, 7.79, 16.6], [8.92, 2.88, 16.62], [-0.24, 2.47, 16.64], [-2.02, 6.37, 16.64], [5.51, 6.36, 18.09], [5.18, 9.38, 18.07], [2.72, 7.59, 18.06], [4.47, 7.77, 18.09], [11.2, 1.04, 18.05], [6.93, 1.45, 18.05], [1.99, 9.19, 18.04], [-1.21, 10.24, 18.07], [5.18, 1.62, 18.06], [-4.0, 11.46, 18.08], [4.47, 0.02, 18.08], [4.49, 4.92, 18.05], [0.21, 5.34, 18.04], [1.99, 1.42, 18.05], [-1.22, 2.48, 18.07], [-1.54, 5.51, 18.09], [9.44, 3.7, 18.07], [-2.25, 3.9, 18.09], [-2.23, 8.81, 18.06], [6.93, 9.22, 18.04], [8.71, 5.31, 18.05], [7.92, 1.43, 19.48], [1.52, 10.04, 19.48], [10.7, 0.19, 19.48], [8.95, 0.01, 19.51], [2.23, 6.74, 19.49], [6.5, 6.33, 19.54], [4.7, 10.22, 19.53], [1.2, 5.31, 19.47], [1.52, 2.28, 19.48], [3.99, 4.07, 19.48], [2.23, 3.89, 19.5], [-4.51, 10.61, 19.53], [-0.23, 10.23, 19.52], [4.7, 2.47, 19.5], [7.9, 9.18, 19.49], [8.25, 6.16, 19.5], [-2.74, 7.97, 19.49], [-4.48, 7.77, 19.51], [8.96, 2.85, 19.52], [-0.23, 2.46, 19.5], [-2.01, 6.37, 19.54], [-4.47, 10.86, 3.78], [0.89, 1.52, 3.76], [-0.46, 3.82, 3.83], [-1.77, 6.18, 3.79], [-3.1, 8.5, 3.74], [-1.77, 10.85, 3.79], [3.63, 1.54, 3.82], [2.25, 3.87, 3.88], [0.89, 6.21, 3.76], [-0.44, 8.5, 3.8], [0.89, 10.84, 3.79], [6.29, 1.52, 3.69], [4.96, 3.87, 3.76], [3.56, 6.24, 3.82], [2.26, 8.55, 3.69], [3.6, 10.84, 3.8], [8.96, 1.55, 3.8], [7.6, 3.86, 3.82], [6.26, 6.19, 3.79], [4.91, 8.54, 3.8], [6.28, 10.86, 3.81], [11.62, 1.54, 3.69], [10.31, 3.84, 3.8], [8.93, 6.17, 3.75], [7.61, 8.56, 3.75], [-3.13, 10.05, 5.94], [2.24, 0.75, 5.92], [0.89, 3.09, 6.02], [-0.43, 5.43, 5.94], [-1.78, 7.73, 5.96], [-0.45, 10.06, 5.98], [4.96, 0.76, 5.97], [3.6, 3.06, 6.01], [2.26, 5.42, 6.01], [0.91, 7.75, 5.97], [2.24, 10.06, 5.96], [7.64, 0.77, 5.95], [6.28, 3.06, 5.99], [4.95, 5.4, 5.93], [3.57, 7.75, 6.0], [4.94, 10.06, 6.0], [10.33, 0.75, 5.95], [8.99, 3.09, 5.99], [7.62, 5.41, 5.97], [6.28, 7.74, 5.96], [-5.81, 10.07, 5.96], [12.99, 0.76, 5.99], [11.66, 3.06, 6.0], [10.3, 5.41, 5.96], [-4.48, 7.73, 5.88], [-1.82, 9.31, 8.17], [3.56, -0.02, 8.07], [2.28, 2.23, 8.16], [0.9, 4.65, 8.16], [-0.42, 6.98, 8.13], [0.86, 9.29, 8.17], [6.3, 0.01, 8.14], [4.97, 2.29, 8.24], [3.64, 4.63, 8.13], [2.24, 6.94, 8.28], [3.57, 9.26, 8.16], [8.99, -0.02, 8.14], [7.69, 2.34, 8.18], [6.29, 4.59, 8.14], [4.94, 6.9, 8.1], [6.28, 9.24, 8.18], [4.97, 11.56, 8.22], [10.37, 2.29, 8.16], [9.01, 4.64, 8.19], [7.65, 6.97, 8.14], [-4.47, 9.23, 8.12], [0.89, -0.03, 8.15], [-0.4, 2.3, 8.29], [-1.74, 4.65, 8.1], [-3.17, 6.98, 8.13], [-0.5, 8.6, 10.42], [-1.84, 11.06, 10.23], [0.77, 6.3, 10.52], [2.13, 8.58, 10.36], [0.89, 10.86, 10.31], [6.49, 1.54, 10.34], [4.98, 3.71, 10.68], [3.45, 6.0, 10.57], [4.81, 8.34, 10.29], [3.61, 10.77, 10.36], [9.08, 1.52, 10.33], [7.71, 3.84, 10.42], [6.33, 6.13, 10.2], [7.6, 8.44, 10.46], [6.31, 10.73, 10.51], [11.68, 1.38, 10.39], [10.52, 3.82, 10.31], [8.98, 6.19, 10.46], [-3.14, 8.55, 10.49], [-4.49, 10.76, 10.17], [0.99, 1.38, 10.49], [-0.21, 3.83, 10.57], [-1.82, 6.27, 10.18], [2.4, 3.61, 10.3]], "top_of_the_easiest_route_A": [[5.54, 6.32, 21.01], [5.15, 9.35, 21.0], [2.75, 7.55, 20.96], [4.5, 7.74, 21.07], [11.21, 1.06, 20.9], [6.91, 1.42, 20.9], [2.03, 9.16, 20.9], [-1.2, 10.26, 21.0], [5.16, 1.6, 20.96], [-4.02, 11.43, 21.01], [-2.27, 11.63, 21.07], [4.49, 4.95, 20.89], [0.19, 5.29, 20.89], [2.04, 1.4, 20.89], [-1.2, 2.49, 20.96], [-1.53, 5.52, 21.01], [9.48, 3.67, 21.0], [-2.23, 3.91, 21.07], [-2.25, 8.87, 20.9], [6.88, 9.14, 20.9], [8.8, 5.27, 20.9], [7.87, 1.4, 22.33], [1.57, 10.0, 22.33], [10.71, 0.25, 22.33], [8.96, 0.0, 22.29], [2.17, 6.68, 22.28], [6.59, 6.1, 22.42], [4.6, 10.22, 22.42], [1.18, 5.32, 22.3], [1.52, 2.25, 22.3], [4.01, 4.08, 22.3], [2.24, 3.88, 22.2], [-4.73, 10.64, 22.42], [-0.17, 10.3, 22.42], [4.7, 2.54, 22.28], [7.78, 9.15, 22.37], [8.34, 6.04, 22.37], [-2.68, 8.09, 22.37], [-4.48, 7.76, 22.28], [9.01, 2.75, 22.42], [-0.16, 2.42, 22.28], [-1.86, 6.54, 22.42], [-5.71, 11.63, 1.37], [-0.47, 2.35, 1.54], [-1.8, 4.59, 1.66], [-3.11, 6.84, 1.65], [-4.36, 9.4, 1.65], [3.65, 0.03, 1.66], [2.27, 2.32, 1.72], [0.87, 4.64, 1.72], [-0.51, 6.89, 1.37], [-1.77, 9.26, 1.48], [-0.43, 11.61, 1.4], [4.92, 2.31, 1.54], [3.58, 4.69, 1.72], [2.26, 6.99, 1.54], [0.9, 9.22, 1.62], [8.96, 0.0, 1.68], [7.53, 2.38, 1.62], [6.22, 4.76, 1.37], [4.87, 7.02, 1.66], [3.6, 9.34, 1.4], [11.73, 0.05, 1.62], [10.27, 2.33, 1.4], [8.9, 4.66, 1.48], [7.47, 7.04, 1.65], [6.3, 9.36, 1.48], [5.62, 6.4, 12.33], [5.19, 9.55, 12.34], [2.83, 7.62, 12.37], [4.6, 7.88, 12.39], [11.28, 1.27, 12.41], [6.77, 1.54, 12.39], [2.24, 9.26, 12.35], [-1.15, 10.59, 12.36], [5.12, 1.96, 12.35], [-4.08, 11.57, 12.33], [-2.34, 11.97, 12.32], [4.48, 5.07, 12.31], [0.1, 5.31, 12.31], [1.82, 1.44, 12.36], [-1.22, 2.67, 12.41], [-1.62, 5.63, 12.33], [9.26, 3.85, 12.34], [11.05, 4.02, 12.4], [-2.2, 9.24, 12.42], [6.93, 9.38, 12.25], [8.74, 5.47, 12.35], [7.87, 1.51, 13.69], [1.58, 10.15, 13.67], [10.7, 0.34, 13.7], [8.97, 0.14, 13.61], [2.22, 6.78, 13.75], [6.53, 6.44, 13.8], [4.71, 10.38, 13.78], [1.16, 5.37, 13.68], [1.48, 2.39, 13.72], [3.91, 4.23, 13.74], [2.2, 3.98, 13.63], [-4.5, 10.72, 13.78], [-0.16, 10.42, 13.79], [4.64, 2.66, 13.84], [7.93, 9.32, 13.68], [8.27, 6.33, 13.74], [-2.73, 8.18, 13.66], [-4.47, 7.93, 13.64], [8.85, 2.96, 13.76], [-0.23, 2.66, 13.82], [-2.03, 6.54, 13.74], [5.5, 6.45, 15.21], [5.19, 9.47, 15.18], [2.71, 7.67, 15.18], [4.46, 7.86, 15.16], [11.19, 1.14, 15.19], [6.92, 1.53, 15.17], [2.0, 9.27, 15.15], [-1.19, 10.33, 15.19], [5.18, 1.72, 15.2], [-4.0, 11.56, 15.2], [4.47, 0.11, 15.16], [4.45, 5.05, 15.2], [0.2, 5.43, 15.15], [1.98, 1.52, 15.17], [-1.24, 2.58, 15.22], [-1.55, 5.62, 15.17], [9.41, 3.8, 15.18], [11.16, 4.0, 15.16], [-2.22, 8.9, 15.18], [6.93, 9.29, 15.15], [8.73, 5.42, 15.18], [7.91, 1.5, 16.6], [1.52, 10.11, 16.6], [10.69, 0.27, 16.61], [8.95, 0.08, 16.59], [2.21, 6.81, 16.61], [6.49, 6.4, 16.65], [4.71, 10.3, 16.64], [1.18, 5.38, 16.59], [1.51, 2.35, 16.62], [3.97, 4.15, 16.62], [2.22, 3.96, 16.6], [-4.5, 10.69, 16.62], [-0.23, 10.28, 16.64], [4.7, 2.55, 16.64], [7.91, 9.26, 16.59], [8.24, 6.24, 16.62], [-2.73, 8.04, 16.6], [-4.48, 7.84, 16.6], [8.93, 2.93, 16.62], [-0.24, 2.53, 16.65], [-2.02, 6.43, 16.64], [5.52, 6.39, 18.1], [5.18, 9.42, 18.07], [2.72, 7.62, 18.06], [4.47, 7.81, 18.09], [11.2, 1.08, 18.06], [6.94, 1.49, 18.05], [2.0, 9.22, 18.04], [-1.21, 10.27, 18.09], [5.18, 1.66, 18.06], [-4.0, 11.49, 18.09], [4.47, 0.05, 18.09], [4.49, 4.96, 18.07], [0.21, 5.38, 18.04], [1.99, 1.46, 18.05], [-1.21, 2.52, 18.08], [-1.54, 5.55, 18.08], [9.44, 3.74, 18.08], [-2.25, 3.94, 18.09], [-2.23, 8.84, 18.07], [6.93, 9.25, 18.04], [8.72, 5.34, 18.05], [7.92, 1.45, 19.48], [1.52, 10.06, 19.49], [10.7, 0.2, 19.48], [8.95, 0.02, 19.51], [2.23, 6.76, 19.48], [6.51, 6.34, 19.54], [4.7, 10.24, 19.53], [1.19, 5.33, 19.47], [1.52, 2.29, 19.49], [3.99, 4.09, 19.48], [2.23, 3.91, 19.5], [-4.51, 10.62, 19.52], [-0.23, 10.24, 19.53], [4.7, 2.48, 19.51], [7.9, 9.2, 19.48], [8.26, 6.17, 19.5], [-2.74, 7.98, 19.49], [-4.48, 7.78, 19.52], [8.96, 2.87, 19.52], [-0.23, 2.48, 19.5], [-2.01, 6.38, 19.54], [-4.47, 10.84, 3.79], [0.89, 1.49, 3.77], [-0.47, 3.78, 3.8], [-1.78, 6.14, 3.78], [-3.1, 8.47, 3.74], [-1.77, 10.83, 3.79], [3.63, 1.51, 3.83], [2.25, 3.83, 3.88], [0.9, 6.18, 3.76], [-0.45, 8.47, 3.77], [0.89, 10.82, 3.78], [6.29, 1.5, 3.69], [4.95, 3.84, 3.76], [3.57, 6.21, 3.83], [2.26, 8.52, 3.67], [3.6, 10.82, 3.79], [8.95, 1.52, 3.81], [7.6, 3.85, 3.81], [6.26, 6.17, 3.8], [4.92, 8.51, 3.8], [6.29, 10.82, 3.82], [11.62, 1.51, 3.7], [10.29, 3.82, 3.8], [8.92, 6.14, 3.74], [7.61, 8.54, 3.75], [-3.14, 10.01, 5.92], [2.24, 0.72, 5.98], [0.89, 3.02, 6.02], [-0.42, 5.33, 5.91], [-1.79, 7.66, 5.92], [-0.44, 10.02, 5.93], [4.94, 0.7, 6.0], [3.6, 3.01, 6.04], [2.26, 5.37, 6.0], [0.92, 7.69, 5.93], [2.25, 10.02, 5.92], [7.62, 0.71, 5.97], [6.28, 3.02, 5.97], [4.93, 5.34, 5.96], [3.58, 7.71, 5.98], [4.94, 10.02, 6.01], [10.32, 0.7, 5.95], [8.97, 3.04, 5.99], [7.61, 5.36, 5.97], [6.28, 7.7, 5.97], [-5.81, 10.03, 5.99], [12.98, 0.72, 6.0], [11.65, 3.0, 5.97], [10.3, 5.35, 5.95], [-4.48, 7.7, 5.88], [-1.78, 9.22, 8.0], [3.6, -0.15, 8.18], [2.3, 2.19, 8.24], [0.94, 4.54, 8.16], [-0.43, 6.85, 8.04], [0.91, 9.25, 8.07], [6.28, -0.09, 8.2], [4.98, 2.24, 8.22], [3.61, 4.55, 8.19], [2.26, 6.86, 8.26], [3.58, 9.2, 8.13], [8.96, -0.11, 8.15], [7.67, 2.26, 8.16], [6.28, 4.54, 8.13], [4.94, 6.86, 8.1], [6.29, 9.2, 8.18], [4.93, 11.49, 8.27], [10.34, 2.21, 8.16], [9.0, 4.58, 8.18], [7.66, 6.93, 8.16], [-4.46, 9.19, 8.14], [0.87, -0.06, 8.15], [-0.42, 2.23, 8.26], [-1.74, 4.55, 8.07], [-3.18, 6.91, 8.1], [-2.34, 9.89, 10.39], [3.69, 1.33, 10.36], [2.3, 3.7, 10.34], [0.91, 5.97, 10.5], [2.16, 8.44, 10.34], [0.52, 10.69, 10.52], [6.45, 1.5, 10.33], [4.98, 3.77, 10.67], [3.53, 5.98, 10.54], [4.83, 8.31, 10.29], [3.51, 10.68, 10.42], [9.01, 1.39, 10.28], [7.7, 3.76, 10.4], [6.33, 6.07, 10.2], [7.53, 8.41, 10.46], [6.24, 10.71, 10.53], [11.62, 1.33, 10.39], [10.45, 3.75, 10.32], [8.96, 6.12, 10.42], [-4.64, 10.73, 10.24], [0.96, 1.42, 10.51], [-0.32, 3.71, 10.48], [-1.85, 6.13, 10.14], [-0.44, 8.24, 10.22]]}, "run_times": ["search for forms and paths on the learned potential PET-MAD, 29 runs (107 to 294 atoms): 2 to 6,299 s each on 8 vCPUs (AMD EPYC, AMD EPYC 9755, Intel Xeon).", "search for forms and paths on the learned potential PET-MAD, 3 runs (292 to 294 atoms): 42 to 10,884 s each on 16 vCPUs (AMD EPYC, Intel Xeon 6975P-C).", "force constants on the learned potential PET-MAD, from which DFT's optimiser starts, 22 runs (292 to 294 atoms): 112 to 815 s each on 8 vCPUs (AMD EPYC, AMD EPYC 9755, Intel Xeon).", "r²SCAN relaxations of forms, paths and saddles in the DFT code, 29 runs (292 to 294 atoms): 13 to 286 s each on one H100.", "r²SCAN single point, with a search for lower electronic states, in the DFT code, 20 runs (107 to 294 atoms): 37 to 141 s each on one H100.", "PBEsol stresses of the perfect crystal, for its lattice, in the DFT code (1 atoms): 6 s on 16 vCPUs (AMD EPYC).", "PBEsol single point, with a search for lower electronic states, in the DFT code, 9 runs (107 to 294 atoms): 23 to 54 s each on one H100.", "RPBE stresses of the perfect crystal, for its lattice, in the DFT code (1 atoms): 5 s on 16 vCPUs (AMD EPYC).", "RPBE single point, with a search for lower electronic states, in the DFT code, 9 runs (107 to 294 atoms): 24 to 64 s each on one H100.", "r²SCAN single point, with a search for lower electronic states, in the DFT code (293 atoms): 112 s on one H200.", "PBEsol single point, with a search for lower electronic states, in the DFT code, 2 runs (108 to 293 atoms): 21 to 47 s each on one H200.", "RPBE single point, with a search for lower electronic states, in the DFT code, 2 runs (108 to 293 atoms): 22 to 56 s each on one H200.", "r²SCAN relaxations of forms, paths and saddles in the DFT code, 4 runs (107 to 108 atoms): 385 to 816 s each on 8 vCPUs (AMD EPYC 9755)."]}